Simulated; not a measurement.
{"formula": "C12H10Hg", "space_group": "P2_1/c", "property": "band gap", "method": {"name": "HSE06, without phonons or spin–orbit coupling, but for the values that name the coupling", "program": "dft", "known_error": "In our tests on crystals of molecules or rare-gas atoms, HSE06's gap was 2 to 4.6 eV narrower than our G₀W₀'s and 3.8 narrower than one measured band gap, though 0.3 above one edge of absorption."}, "notes": ["The change that spin–orbit coupling makes to the gap is from HSE06 made self-consistent with it.", "Coordinates of k are in the reciprocal axes of the conventional cell."], "values": {"band_gap_eV": 4.71, "gap_type": "indirect", "valence_top_at": "zone-boundary point k = (0.5, 0, 0)", "conduction_bottom_at": "Γ", "least_direct_gap_eV": 4.86, "least_direct_gap_at": "zone-boundary point k = (0.5, 0, 0)", "band_gap_with_spin_orbit_eV": 4.66, "least_direct_gap_with_spin_orbit_eV": 4.82}, "structure": {"cell": {"a": 5.592, "b": 7.871, "c": 11.325, "beta": 114.17}, "sites": [["Hg", "2a", 0, 0, 0], ["C", "4e", 0.1387, 0.2238, 0.2981], ["C", "4e", 0.2196, 0.1596, 0.7297], ["C", "4e", 0.3093, 0.181, 0.4237], ["C", "4e", 0.3599, 0.6254, 0.5864], ["C", "4e", 0.4439, 0.744, 0.5195], ["C", "4e", 0.4672, 0.0855, 0.7866], ["H", "4e", 0.0544, 0.6665, 0.2448], ["H", "4e", 0.0883, 0.1249, 0.6317], ["H", "4e", 0.251, 0.0889, 0.4781], ["H", "4e", 0.3199, 0.7217, 0.9203], ["H", "4e", 0.4767, 0.0064, 0.2689]], "relaxed_in": "r²SCAN+rVV10", "starting_structure": "a measured one from the Crystallography Open Database"}, "ground_state": {"method": "r²SCAN+rVV10", "program": "dft", "energy_above_hull_meV_per_atom": 218, "band_gap_eV": 3.99, "band_gap_with_spin_orbit_eV": 3.94, "magnetic_order": "none"}, "notes_on_the_results": {"notes": ["The remaining notes are on the crystal's structure and ground state.", "Its volume ends 5% smaller than in the measured structure from which it began. The calculation leaves out thermal and zero-point expansion."]}, "run_times": {"this_property": ["HSE06 single point with band energies, 2 runs (46 atoms): 30 s (12 k-points, bands at 1 k-point) and 33 s (18 k-points, bands at 6 k-points) on 16 vCPUs.", "HSE06+SOC single point with band energies (46 atoms, 12 k-points, bands at 1 k-point): 68 s on 32 vCPUs (Intel Xeon).", "Together these used 53 vCPU-minutes."]}}